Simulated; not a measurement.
{"formula": "SrLaN2", "space_group": "C2/m", "property": "Bader charges", "method": {"name": "r²SCAN, with Bader's analysis of the density", "program": "our DFT code", "known_error": "In our tests on over 100 crystals, our DFT code's and VASP's mean charges of an element differed by 0.01 e in the median, and by about 0.3 e at most, in perchlorates, where our DFT code's match a calculation with all the electrons."}, "notes": ["Sites are numbered by element in the order of the structure's list, and are given only where an element's atoms differ by 0.05 e or more.", "A Bader charge is not an oxidation state: in a salt it's usually smaller, and in an alloy it also counts how the atoms share the space.", "Our own script averages the atoms' charges, and gives any maximum of the density on a bond between two like atoms of a non-metal or metalloid to those atoms.", "Electrons between the atoms, as in an electride, count as an atom's unless the density has a maximum there."], "caution": "The crystal's structure or ground state is in some doubt; see the notes after the results.", "structure": {"cell": {"a": 12.875, "b": 3.727, "c": 6.627, "beta": 92.62}, "sites": [["Sr", "4i", 0.1293, 0, 0.4124], ["La", "4i", 0.3595, 0, 0.1129], ["N", "4i", 0.24, 0, 0.7769], ["N", "4i", 0.4759, 0, 0.4081]], "relaxed_in": "r²SCAN", "starting_structure": "a calculated one, made by putting other elements into a structure from the Materials Project or the Crystallography Open Database and relaxing it with the learned potential PET-OMat"}, "values": {"mean_charges_e": {"Sr": 1.41, "La": 1.51, "N": -1.46}, "charges_of_unlike_sites_e": {"N1": -1.79, "N2": -1.12}, "mean_basin_volumes_Å3": {"Sr": 18.6, "La": 26.4, "N": 17.2}}, "ground_state": {"method": "r²SCAN", "program": "our DFT code", "energy_above_hull_meV_per_atom": 43, "magnetic_order": "ferrimagnetic"}, "notes_on_the_results": {"notes": ["The remaining notes are on the crystal's structure and ground state.", "DFT often gives a metal weak moments that the real one lacks, so this one's may not be real.", "The ground state's bands, in r²SCAN, touch or overlap only slightly, and that functional can close a real gap."]}, "run_times": {"this_property": ["Our DFT code, r²SCAN single point with Bader charges (8 atoms, 600 k-points, spin-polarised): 40 s on 16 vCPUs (AMD EPYC)."]}}